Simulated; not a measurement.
{"formula": "NdPS", "space_group": "Pnma", "property": "point defect", "of": {"defect": "S vacancy", "site": ["S", "4c", 0.4844, 0.25, 0.6894]}, "method": {"name": "HSE06 supercell at one k-point, with the atoms held where r²SCAN left them after a search in PBEsol, and corrected for its size", "program": "VASP 6.6.1, with our DFT code for the band gap and the permittivities, and pydefect 0.10.1 for the correction", "known_error": "Seven anion vacancies' levels were 0.5 eV from measured ones on average."}, "notes": ["Charges from +2 to −2 were calculated, in a supercell of 96 atoms whose images lie 11.2 Å apart. There, at one mean-value k-point, away from Γ, VASP relaxed nine defect structures with PBEsol, and then, with r²SCAN, the best at each charge that the defect held. A relaxation stops, often at its first step in the second functional, once it is predicted to gain under 4 meV more in the first or 8 meV in the second, and that gain is counted. One that runs out of steps may have up to 50 meV left. The size correction (after Kumagai and Oba) uses a static permittivity of 15.6 to 17.6 by axis. Of two sites it is on the one that is lowest at a charge of 0, by 0.24 eV in PBEsol. Its other charges were started only there, and on another site its levels may differ.", "A shallow level's depth isn't the hybrid's own, since the model takes its mass and permittivity from the study in r²SCAN.", "The remaining notes are on the crystal's structure and ground state.", "Nd is calculated as trivalent, with its 4f electrons held in the core, so their moment and levels are left out. Its PAW file is pslibrary's, regenerated with an added f projector that was set by agreement with VASP."], "caution": "Some of these results are doubtful; see the notes after them.", "structure": {"cell": {"a": 5.586, "b": 5.517, "c": 17.196}, "sites": [["Nd", "4c", 0.0164, 0.25, 0.148], ["Nd", "4c", 0.483, 0.25, 0.8626], ["P", "8d", 0.1949, 0.5451, 0.9972], ["S", "4c", 0.0124, 0.25, 0.3175], ["S", "4c", 0.4844, 0.25, 0.6894]], "relaxed_in": "r²SCAN", "starting_structure": "a calculated one from the Materials Project"}, "values": {"host_band_gap_eV": 0.76, "stable_charges": [2, 1, 0], "transition_levels": [{"charges": "+2/+1", "above_valence_band_eV": 0.7, "below_conduction_band_eV": 0.06, "kind": "shallow donor"}, {"charges": "+1/0", "above_valence_band_eV": 0.75, "below_conduction_band_eV": 0.02, "kind": "shallow donor"}]}, "ground_state": {"method": "r²SCAN", "program": "our DFT code", "energy_above_hull_meV_per_atom": 0, "magnetic_order_without_4f_moments": "none"}, "notes_on_the_results": {"notes": ["VASP then ran HSE06 on two of the defect's structures and on the perfect cell, with the atoms held. Those are the states that were stable in r²SCAN or might become so, and the hybrid hasn't tested any other charge. The valence-band top is the perfect cell's highest level, moved by r²SCAN's step from its k-point to the true top, and the gap of 0.8 eV is HSE06's by our DFT code. The 4f electrons of Nd are held in the core, so any band edge, level or trapping that they would bring is left out.", "As the Fermi level rises through the gap, the defect's charge goes from +2 to +1, then 0. (+2/+1) is shallow: no deeper state of its electron was found, and a hydrogen-like model with a calculated band mass of 0.32 free-electron masses binds it by roughly 0.063 eV. (+1/0) is shallow: no deeper state of its electron was found, and a hydrogen-like model with a calculated band mass of 0.32 free-electron masses binds it by roughly 0.016 eV. No negative state was found to be stable in the gap.", "Counting from the valence-band top, the study from r²SCAN's energies, in the same gap, has (+2/+1) shallow, about 0.063 eV from the conduction-band bottom by a hydrogen-like model; (+1/0) shallow, about 0.016 eV from the conduction-band bottom by a hydrogen-like model.", "At a charge of +2, its 5 nearest Nd (at first 2.85 to 2.98 Å away) move about 0.15 Å outwards.", "No search was made for a distortion that traps its electron on the host's atoms, and one so light is taken to stay free.", "The remaining notes are on the crystal's structure and ground state.", "Learned potentials relaxed some other structures of this formula and put them higher, and DFT didn't calculate them, so one may still be lower.", "In r²SCAN, a gap as narrow as this crystal's is often half the real one, or less."]}, "run_times": {"this_property": ["Our DFT code, r²SCAN single point (24 atoms, 18 k-points): 12 s on 4 vCPUs (AMD EPYC).", "Our DFT code, HSE06 single point with band energies (24 atoms, 36 k-points, bands at 5 k-points): 7.1 min on 32 vCPUs (AMD EPYC).", "Our DFT code, r²SCAN single point with band energies (24 atoms, 36 k-points, bands at 4 k-points): 25 s on 4 vCPUs (AMD EPYC).", "Our DFT code, r²SCAN DFPT Γ-point phonons, permittivity and Born charges with their ground state (24 atoms, 50 k-points, 6×6×6 k-mesh for the field's response in a reduced basis): 22 min on 16 vCPUs (AMD EPYC).", "pydefect, finite-size charge corrections, 9 runs: 2 to 4 s each on 4 vCPUs (AMD EPYC), summing to 28 s.", "Its runs, timed or not, include those on the perfect crystal, and the semilocal search for the defect's structures."]}}